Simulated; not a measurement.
{"formula": "VPt3", "space_group": "Pm-3m", "property": "lattice thermal conductivity", "of": {"temperature_K": 300}, "method": {"name": "the phonons' Boltzmann equation with three-phonon, four-phonon and isotope scattering but none by electrons or spins, and wave-like tunnelling between branches, on forces from r²SCAN", "program": "The DFT code, phono3py 4.13 and FourPhonon 1.3, with our own scripts for the force constants", "known_error": "In our test on six metals, against the lattice's part in published calculations that have the electrons' scattering, three came within 15% and three were about 2 to 4 times too high, and four carbides and nitrides that we checked for their high values were 4 to 9 times too high."}, "notes": ["The conductivity is a mean over directions, for the perfect lattice as it is at 0 K, whether or not that survives to this temperature.", "The force constants were fitted to the forces in 72 randomly displaced supercells, without the long-range forces of Born charges, which need a gap.", "The forces are those of its ferromagnetic order at 0 K. Heat that the spins carry is left out, and so is their scattering of phonons.", "In r²SCAN the crystal has no gap, or one of under 0.1 eV. Heat that electrons carry, which is most of a good metal's, is left out, and so is their scattering of phonons. In our test, InAs, InSb and black phosphorus, whose calculated gaps are under 0.1 eV, came within 13% of their measured conductivities. Cu, TiC and θ-TaN came within 15% of the lattice's part in published calculations that have that scattering, but W was 4 times as high. Al was about 2 to 3.5 times as high as published even without it.", "The strongest bonds set the cubic forces' share, which says little of a loosely held atom.", "The carriers' medians are weighted by the heat that each mode carries, and that of the free path needn't be the product of the other two. These medians follow whichever modes still carry the heat, so more scattering can raise them.", "Branches are counted from the lowest at each wavevector.", "The phonons' mesh has 3,375 wavevectors, and a listed mode's share of the heat is that of all its equivalent wavevectors together. The modes nearest Γ also stand for the longer waves that the mesh misses, so their shares, and those of the lowest frequencies, depend on the mesh.", "Tunnelling between branches is in the conductivity, and is left out of the shares of the heat and of the medians. Tunnelling isn't calculated again for any figure in grains, with one isotope or without four-phonon scattering.", "The grains' walls are taken to scatter every phonon.", "The heat capacity and the diffusivity too are the vibrations' alone.", "The supercells' electrons are smeared by 0.2 eV, which weakens any anomaly that comes from the Fermi surface.", "Wavevectors q are in the reciprocal axes of the conventional cell.", "The values leave out spin–orbit coupling.", "The remaining notes are on the crystal's structure and ground state.", "r²SCAN can give a metal moments that are too large, or that the real one lacks, and can choose the wrong order."], "structure": {"cell": {"a": 3.899}, "sites": [["V", "1a", 0, 0, 0], ["Pt", "3c", 0, 0.5, 0.5]], "relaxed_in": "r²SCAN", "starting_structure": "a measured one from the Crystallography Open Database"}, "values": {"conductivity_W_per_m_K": 6.2, "isotopically_pure_conductivity_W_per_m_K": 6.2, "conductivity_in_100_nm_grains_W_per_m_K": 4.7, "lattice_thermal_diffusivity_mm2_per_s": 2.3, "isochoric_heat_capacity_MJ_per_m3_K": 2.68, "heat_carriers": {"median_free_path_nm": 11, "median_speed_km_per_s": 1.9, "median_lifetime_ps": 6.8, "percent_of_heat_capacity_that_carries_half_the_heat": 3.4}, "frequency_below_which_heat_is_carried_cm-1": {"50%": 75, "90%": 150}, "percent_of_heat_by_frequency_cm-1": {"0 to 20": 5, "20 to 40": 21, "40 to 60": 12, "60 to 80": 16, "80 to 100": 14, "100 to 120": 6, "120 to 140": 11, "140 to 160": 8, "160 to 180": 1, "180 to 200": 2, "over 200": 4}, "percent_of_heat_by_branch": {"1": 19, "2": 18, "3": 31, "4": 3, "5": 3, "6": 8, "7 to 12": 17}, "modes_that_carry_the_most_heat": [{"branch": 3, "at": "q = (1/15, 0, 0)", "equivalent_wavevectors": 6, "frequency_cm-1": 25, "speed_km_per_s": 4.3, "lifetime_ps": 120, "percent_of_heat": 8.5}, {"branch": 3, "at": "q = (1/15, 1/15, 0)", "equivalent_wavevectors": 12, "frequency_cm-1": 38, "speed_km_per_s": 4.4, "lifetime_ps": 29, "percent_of_heat": 3.7}, {"branch": 1, "at": "q = (1/15, 1/15, 0)", "equivalent_wavevectors": 12, "frequency_cm-1": 17, "speed_km_per_s": 2.1, "lifetime_ps": 67, "percent_of_heat": 1.9}, {"branch": 3, "at": "q = (2/15, 1/15, 0)", "equivalent_wavevectors": 24, "frequency_cm-1": 57, "speed_km_per_s": 4.0, "lifetime_ps": 11, "percent_of_heat": 1.7}, {"branch": 1, "at": "q = (2/15, 1/15, 0)", "equivalent_wavevectors": 24, "frequency_cm-1": 30, "speed_km_per_s": 2.5, "lifetime_ps": 24, "percent_of_heat": 1.6}, {"branch": 2, "at": "q = (1/15, 1/15, 0)", "equivalent_wavevectors": 12, "frequency_cm-1": 22, "speed_km_per_s": 2.7, "lifetime_ps": 33, "percent_of_heat": 1.6}, {"branch": 3, "at": "q = (1/5, 2/15, 1/15)", "equivalent_wavevectors": 48, "frequency_cm-1": 88, "speed_km_per_s": 3.0, "lifetime_ps": 9.0, "percent_of_heat": 1.5}, {"branch": 1, "at": "q = (1/15, 0, 0)", "equivalent_wavevectors": 6, "frequency_cm-1": 16, "speed_km_per_s": 2.8, "lifetime_ps": 51, "percent_of_heat": 1.5}], "heat_capacity_weighted_anharmonic_linewidth_percent_of_frequency": 1.2, "cubic_forces_at_classical_thermal_displacements_percent_of_harmonic": 16, "four_phonon_percent_of_heat_carrying_phonons_scattering": 7, "tunnelling_percent_of_conductivity": 2}, "ground_state": {"method": "r²SCAN", "program": "dft", "energy_above_hull_meV_per_atom": 0, "magnetic_order": "ferromagnetic"}, "notes_on_the_results": {"notes": ["The conductivity would be 9% higher without four-phonon scattering, and 1% lower in the relaxation-time approximation.", "Our own correction for the longest sound waves, which phono3py's mesh samples poorly, gives 8% of the conductivity.", "A separate calculation of its harmonic spectrum, by frozen waves, found no imaginary mode at its own wavevectors."]}, "run_times": {"this_property": ["Drawing of randomly displaced supercells: 1 s on 4 vCPUs (AMD EPYC).", "r²SCAN single point, 76 runs (spin-polarised): from 41 s (16 atoms, 75 k-points) to 7.1 min (32 atoms, 80 k-points) on 16 vCPUs, summing to 2.9 h.", "phono3py and FourPhonon, phonon Boltzmann transport with three-phonon scattering and randomly sampled four-phonon processes, after a fit of force constants to given forces (4 atoms, 3,375 three-phonon q-points): 87 s on 16 vCPUs (AMD EPYC).", "Together these used 47 vCPU-hours."]}}